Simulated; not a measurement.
{"formula": "Mg8AuZn2", "space_group": "Immm", "property": "optical response and colour of a metal", "method": {"name": "r²SCAN", "program": "dft", "known_error": "In our tests on 21 metals, its reflectance near 633 nm missed the measured one by 4 percentage points in the median, but by 19 to 28 in copper, TiN and AuAl₂, and in an earlier test by 38 in VN."}, "notes": ["The spectrum is that of independent particles, without local fields or spin–orbit coupling. The free electrons' damping isn't calculated, but taken as 0.1 eV. The transitions between bands are smeared by 0.1 eV, and their lifetimes, which would smooth peaks and dips, are left out.", "A reflectance is a flat surface's at normal incidence, and the colour is that of its mirror reflection in daylight. They and ε are means over polarisations. The film is free-standing and has that mean ε, and the sunlight is AM1.5G. The sphere is far smaller than the wavelength, and a value for a range is a mean over photon energy.", "The lowest plasmon is taken as the first energy at which ε₁ rises through zero with an ε₂ under 2, or under 5 if that zero is sharp. The strongest peak of energy loss can lie far higher. Over 8 eV ε₁ often grazes zero, so the plasmon can be many eV wide, and another zero could have counted. Its energy hasn't been tested against measurement."], "structure": {"cell": {"a": 4.544, "b": 7.007, "c": 13.475}, "sites": [["Mg", "4g", 0, 0.2852, 0], ["Mg", "4i", 0, 0, 0.1596], ["Mg", "8l", 0, 0.2273, 0.3462], ["Au", "2b", 0, 0.5, 0.5], ["Zn", "4j", 0.5, 0, 0.3165]], "relaxed_in": "r²SCAN", "starting_structure": "a calculated one from the Alexandria database"}, "values": {"unscreened_plasma_energy_of_free_electrons_eV": 6.04, "least_unscreened_plasma_energy_over_polarisations_eV": 5.63, "polarisation_of_plasmon_and_onset": "along a", "lowest_plasmon_eV": 11.26, "interband_onset_eV": null, "reflectance_percent": {"450 nm": 79, "550 nm": 79, "633 nm": 77, "650 nm": 76}, "permittivity_at_633_nm": {"ε1": -26, "ε2": 33}, "interband_ε2": {"0.5 eV": 91, "0.75 eV": 42, "1 eV": 19, "1.25 eV": 21, "1.5 eV": 49, "2 eV": 30, "3 eV": 7.8, "5 eV": 1.4}, "plasmonic_quality_−ε1/ε2_at_633_nm": 0.79, "colour_CIELAB": {"L*": 91, "a*": 0, "b*": 0, "C*": 1}, "sunlight_absorbed_by_an_opaque_piece_percent": 24, "daylight_through_a_10_nm_film_percent": 14, "width_of_hyperbolic_range_eV": 0.0, "absorption_of_a_small_sphere_in_water_um2_per_um3": {"400 to 700 nm": 8.1, "700 to 1350 nm": 3.6}, "mean_interband_ε2_from_800_to_2500_nm": 38}, "ground_state": {"method": "r²SCAN", "program": "dft", "energy_above_hull_meV_per_atom": 40, "magnetic_order": "none"}, "notes_on_the_results": {"notes": ["The free electrons' plasma energy is 6.04 eV (6.3 along a, 5.6 along b and 6.2 along c). The plasmon is given for light polarised along a, where the crystal conducts best. That polarisation's ε₁ first rises through zero at 1.21 eV, but with an ε₂ of 18 that is too damped to count as a plasmon. The lowest zero that is sharp, or has little loss, is the plasmon at 11.26 eV.", "Up to 8 eV, the mean ε₂ of the transitions between bands has a local peak of 54 at 1.6 eV. For light polarised along a, the ε₂ of the transitions between bands is already over 1 at 0.3 eV, the lowest energy that is looked at, so no onset is given. A clear window, in which it stays under 1 just above the plasmon, is looked for only where the plasmon lies under 5 eV.", "At 633 nm, depending on the polarisation, it reflects 78% along a, 77% along b and 74% along c, a contrast of 4 points.", "Between 0.5 and 5 eV, a small sphere of it in water absorbs with its most prominent peak at 1.20 eV, where its cross-section for each volume is 6.1 μm² per μm³ and ε is −1.1 + 17i for the polarisation that absorbs most. By 5 eV that cross-section has risen further, to 259. The sphere's plasmon needs ε₁ near −3.5 and a small ε₂.", "From 1.21 eV to 1.56 eV, ε₁ is negative for one polarisation and positive for another. But to count as hyperbolic it has to be larger in size than ε₂ in both, and no such range is 0.05 eV wide. Within that stretch it comes nearest at 1.25 eV, where ε is 5.1 + 20i along a, −2.6 + 24i along b and −6.0 + 24i along c."]}, "run_times": {"this_property": ["r²SCAN single point with independent-particle optics (11 atoms, 288 k-points, 144-point k-mesh for the optics, 127 bands, k·p interpolation between the k-points): 2.4 min on 4 vCPUs (Intel Xeon)."]}}